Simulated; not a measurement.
{"series": "on several surfaces: first AlCl₃ monomer binds at X–H and loses Cl as HCl; and in this step the radical OH replaces the grafted group's Cl, which leaves as a radical", "what_changes": "the surface", "about": "These values are gathered from the members' own records, and the series may have further members that aren't given here. A pair of members is compared in the methods that have both. The methods disagree on it if two put it in opposite orders, each by more than any stated margin, and it's otherwise too close to tell if one is within that margin. Signs are counted likewise. A percentage is null where the mean size is within the margin. Agreement between methods doesn't show that they're right.", "quantities": [{"quantity": "the adsorption energy, in eV", "methods_and_checks": ["Plane-wave PAW DFT on slabs in VASP 6.6.1, with no zero-point terms. A learned potential proposed the structures, r²SCAN+rVV10 converged them, and any other method is a single point on those. This sort of step hasn't been checked against measurements. Where 17 of our saddles' energies from the gas were set against experiments, mostly for small molecules on silicon and metals, r²SCAN+rVV10 was off by 0.38 eV on average (70% of their mean size), and too low in 16. On the same structures the error was 0.30 eV (55%) in rev-vdW-DF2, 0.28 eV (51%) in RPBE. These checks, and any counts of repeated searches, are from calculations in our DFT code, another code. On our DFT code's structures for 81 cases, VASP's barriers and energies differed from that code's by a mean 0.016 eV in r²SCAN+rVV10 (1.4% of their mean size), by 0.009 eV or less in HSE06-D3(BJ) and RPBE (under 1%), and by 0.031 eV in rev-vdW-DF2 (3%). In the 38 quickest of 64 cases that were repeated whole, r²SCAN+rVV10's values differed by a median 0.013 eV (1%). But three of those searches ended with another path or site, and had values up to fourfold, or 1.5 eV, apart. RPBE has no dispersion term, so can put a state that dispersion binds, as it does a large adsorbed molecule, far too high. The methods' agreement is therefore also counted without it."], "members": [{"member": "hydroxylated α-Al₂O₃(0001), with 15.3 bridging OH per nm²", "note": "Its own record lists a doubt. In its adsorbed state the surface is already a radical, so the gas has begun to react.", "r²SCAN+rVV10": -0.84, "HSE06-D3(BJ)": 0.07, "rev-vdW-DF2": -1.26, "RPBE": -0.93}, {"member": "α-cristobalite SiO₂(101) with 4.9 single silanols per nm²", "note": "Its own record lists a doubt. In its adsorbed state the surface is already a radical, so the gas has begun to react.", "r²SCAN+rVV10": -1.11, "HSE06-D3(BJ)": -0.96, "rev-vdW-DF2": -1.37, "RPBE": -0.96}], "agreement": {"margin": 0.03, "all methods but RPBE": {"on_each_member's_sign": {"agree": 1, "disagree": 1}, "on_each_pair's_order": {"agree": 1, "disagree": 0}}, "all methods": {"on_each_member's_sign": {"agree": 1, "disagree": 1}, "on_each_pair's_order": {"agree": 0, "disagree": 0, "too_close_to_tell": 1}}, "HSE06-D3(BJ) against r²SCAN+rVV10": {"on_each_member's_sign": {"agree": 1, "disagree": 1}, "on_each_pair's_order": {"agree": 1, "disagree": 0}, "mean_difference": 0.53, "mean_absolute_difference_as_percent_of_the_mean_size": 54.4, "mean_absolute_difference_in_changes_between_members_as_percent_of_their_mean_size": 281.5}, "rev-vdW-DF2 against r²SCAN+rVV10": {"on_each_member's_sign": {"agree": 2, "disagree": 0}, "on_each_pair's_order": {"agree": 1, "disagree": 0}, "mean_difference": -0.34, "mean_absolute_difference_as_percent_of_the_mean_size": 34.9, "mean_absolute_difference_in_changes_between_members_as_percent_of_their_mean_size": 59.3}, "RPBE against r²SCAN+rVV10": {"on_each_member's_sign": {"agree": 2, "disagree": 0}, "on_each_pair's_order": {"agree": 0, "disagree": 0, "too_close_to_tell": 1}, "mean_difference": 0.03, "mean_absolute_difference_as_percent_of_the_mean_size": 12.3, "mean_absolute_difference_in_changes_between_members_as_percent_of_their_mean_size": 88.9}}}, {"quantity": "the reaction energy, in eV", "methods_and_checks": ["Plane-wave PAW DFT on slabs in VASP 6.6.1, with no zero-point terms. A learned potential proposed the structures, r²SCAN+rVV10 converged them, and any other method is a single point on those. This sort of step hasn't been checked against measurements. Where 17 of our saddles' energies from the gas were set against experiments, mostly for small molecules on silicon and metals, r²SCAN+rVV10 was off by 0.38 eV on average (70% of their mean size), and too low in 16. On the same structures the error was 0.30 eV (55%) in rev-vdW-DF2, 0.28 eV (51%) in RPBE. These checks, and any counts of repeated searches, are from calculations in our DFT code, another code. On our DFT code's structures for 81 cases, VASP's barriers and energies differed from that code's by a mean 0.016 eV in r²SCAN+rVV10 (1.4% of their mean size), by 0.009 eV or less in HSE06-D3(BJ) and RPBE (under 1%), and by 0.031 eV in rev-vdW-DF2 (3%). In the 38 quickest of 64 cases that were repeated whole, r²SCAN+rVV10's values differed by a median 0.013 eV (1%). But three of those searches ended with another path or site, and had values up to fourfold, or 1.5 eV, apart. RPBE has no dispersion term, so can put a state that dispersion binds, as it does a large adsorbed molecule, far too high. The methods' agreement is therefore also counted without it."], "members": [{"member": "hydroxylated α-Al₂O₃(0001), with 15.3 bridging OH per nm²", "note": "Its own record lists a doubt.", "r²SCAN+rVV10": -0.46, "HSE06-D3(BJ)": -0.38, "rev-vdW-DF2": -0.58, "RPBE": -0.51}, {"member": "α-cristobalite SiO₂(101) with 4.9 single silanols per nm²", "note": "Its own record lists a doubt.", "r²SCAN+rVV10": -0.56, "HSE06-D3(BJ)": -0.52, "rev-vdW-DF2": -0.7, "RPBE": -0.64}], "agreement": {"margin": 0.03, "all methods but RPBE": {"on_each_member's_sign": {"agree": 2, "disagree": 0}, "on_each_pair's_order": {"agree": 1, "disagree": 0}}, "all methods": {"on_each_member's_sign": {"agree": 2, "disagree": 0}, "on_each_pair's_order": {"agree": 1, "disagree": 0}}, "HSE06-D3(BJ) against r²SCAN+rVV10": {"on_each_member's_sign": {"agree": 2, "disagree": 0}, "on_each_pair's_order": {"agree": 1, "disagree": 0}, "mean_difference": 0.06, "mean_absolute_difference_as_percent_of_the_mean_size": 11.8, "mean_absolute_difference_in_changes_between_members_as_percent_of_their_mean_size": 40.0}, "rev-vdW-DF2 against r²SCAN+rVV10": {"on_each_member's_sign": {"agree": 2, "disagree": 0}, "on_each_pair's_order": {"agree": 1, "disagree": 0}, "mean_difference": -0.13, "mean_absolute_difference_as_percent_of_the_mean_size": 25.5, "mean_absolute_difference_in_changes_between_members_as_percent_of_their_mean_size": 20.0}, "RPBE against r²SCAN+rVV10": {"on_each_member's_sign": {"agree": 2, "disagree": 0}, "on_each_pair's_order": {"agree": 1, "disagree": 0}, "mean_difference": -0.065, "mean_absolute_difference_as_percent_of_the_mean_size": 12.7, "mean_absolute_difference_in_changes_between_members_as_percent_of_their_mean_size": 30.0}}}]}